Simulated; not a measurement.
{"formula": "Ra(HF2)2", "space_group": "Fddd", "property": "band gap", "method": {"name": "HSE06, without phonons or spin–orbit coupling, but for the values that name the coupling", "program": "dft"}, "notes": ["HSE06's band edges were sought on its k-mesh, at points where the ground state's bands lie at or near their edges, and where its own levels pointed to a narrower gap. So a place that symmetry doesn't fix is usually taken from those bands, and is only rough.", "The change that spin–orbit coupling makes to the gap is from HSE06 made self-consistent with it.", "Coordinates of k are in the reciprocal axes of the conventional cell.", "The remaining notes are on the crystal's structure and ground state.", "Nearly all the compounds of Ra from which the hull is built are copies of like elements' compounds, so a missing competing phase is likelier than usual."], "structure": {"origin_choice": 2, "cell": {"a": 5.887, "b": 11.709, "c": 13.018}, "sites": [["Ra", "8a", 0.125, 0.125, 0.125], ["H", "16g", 0.125, 0.125, 0.4951], ["F", "32h", 0.0217, 0.312, 0.0032]], "relaxed_in": "r²SCAN", "starting_structure": "a guess, made by putting other elements into another crystal's structure, with its cell estimated from like compounds, by learned potentials and a fit to DFT's volumes"}, "values": {"band_gap_eV": 8.9, "gap_type": "indirect, but nearly direct", "valence_top_at": "near k = (0, 0, 0.43)", "conduction_bottom_at": "Γ", "least_direct_gap_eV": 8.92, "least_direct_gap_at": "Γ", "band_gap_with_spin_orbit_eV": 8.69, "least_direct_gap_with_spin_orbit_eV": 8.71}, "ground_state": {"method": "r²SCAN", "program": "dft", "energy_above_hull_meV_per_atom": 0, "band_gap_eV": 7.6, "band_gap_with_spin_orbit_eV": 7.45, "magnetic_order": "none"}, "notes_on_the_results": {"notes": ["At their nearest, the two edges' k-points lie 0.21 Å⁻¹ apart."], "on_the_method": {"known_error": "In our tests on 19 halides to which it gave over 6 eV, HSE06 was 2 eV narrower than the measured gap on average."}}, "run_times": {"this_property": ["HSE06 single point with band energies, 2 runs (14 atoms): 6 s (3×3×3 k-mesh, bands at 2 k-points) and 10 s (45 k-points, bands at 5 k-points) on 16 vCPUs (AMD EPYC).", "HSE06+SOC single point with band energies (14 atoms, 3×3×3 k-mesh, bands at 2 k-points): 7.2 min on 32 vCPUs (Intel Xeon).", "Together these used 3.9 vCPU-hours."]}}